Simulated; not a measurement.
{"formula": "Ba3Sr6Pt", "space_group": "R-3m", "property": "electric field gradients and quadrupole couplings", "method": {"name": "r²SCAN", "program": "dft", "known_error": "These runs use the DFT code's usual PAW data, as the ground state did."}, "notes": ["The gradients are for atoms at rest. Vzz is the tensor's principal value of largest size. A coupling is the size of eQVzz/h, for the isotope's tabulated quadrupole moment Q (Stone, IAEA, INDC(NDS)-0833, 2021). A site's number counts its element's sites in the structure's order.", "Spin–orbit coupling is left out, which can move the gradients at and beside Pt. In our tests it moved some heavy elements' by next to nothing, and Bi's in Bi₂Se₃ by over half.", "The gradients are those of the magnetic state, whose order, uneven filling of the orbitals or slight distortion can give a site a gradient or an asymmetry that the structure's symmetry forbids. Where it makes a site's atoms differ, the largest is given. An NQR line leaves out the hyperfine field of that order, which would split it.", "The remaining notes are on the crystal's structure and ground state.", "r²SCAN can give a metal moments that are too large, or that the real one lacks, and can choose the wrong order."], "caution": "Some of these results are doubtful; see the notes after them.", "structure": {"cell": {"a": 13.212, "c": 21.824}, "sites": [["Ba", "18h", 0.1126, 0.8874, 0.2479], ["Sr", "18h", 0.1057, 0.8943, 0.5806], ["Sr", "18h", 0.1075, 0.8925, 0.9217], ["Pt", "3a", 0, 0, 0], ["Pt", "3b", 0, 0, 0.5]], "relaxed_in": "r²SCAN", "starting_structure": "a calculated one from the Alexandria database"}, "values": {"sites": {"Ba": {"Vzz_1e21_V_per_m2": 2.64, "asymmetry": 0.19, "isotope": "137Ba", "quadrupole_coupling_size_MHz": 15.0, "highest_NQR_line_MHz": 7.57}, "Sr1": {"Vzz_1e21_V_per_m2": -5.08, "asymmetry": 0.15, "isotope": "87Sr", "quadrupole_coupling_size_MHz": 37.4, "highest_NQR_line_MHz": 6.23}, "Sr2": {"Vzz_1e21_V_per_m2": -4.35, "asymmetry": 0.04, "isotope": "87Sr", "quadrupole_coupling_size_MHz": 32.1, "highest_NQR_line_MHz": 5.35}, "Pt1": {"Vzz_1e21_V_per_m2": -1.57, "asymmetry": 0.0, "Vzz_axis": "along c"}, "Pt2": {"Vzz_1e21_V_per_m2": 5.36, "asymmetry": 0.0, "Vzz_axis": "along c"}}}, "ground_state": {"method": "r²SCAN", "program": "dft", "energy_above_hull_meV_per_atom": null, "magnetic_order": "ferromagnetic"}, "notes_on_the_results": {"notes": ["At Pt1, a coarser mesh of k-points changes the gradient by 7%.", "By Löwdin's projections in the DFT code, Pt1's d orbitals hold 9.20 electrons, and dxy + dx²−y² − (dxz + dyz)/2 − dz² is −0.01, with z along the axis of Vzz; Pt2's d orbitals hold 9.16 electrons, and dxy + dx²−y² − (dxz + dyz)/2 − dz² is −0.01, with z along the axis of Vzz. These counts move charge from anions to cations, so they compare only between sites with like neighbours, and to about 0.03 electron. A positive imbalance makes Vzz more positive, but uneven p orbitals, which aren't counted, often outweigh it.", "The gradient at Pt1 and Pt2 is what is left of large parts that cancel.", "At Ba, Sr1 and Sr2, a coarser mesh of k-points may change the gradient by up to a quarter, or by 0.04 × 10²¹ V/m² where it is small.", "We haven't compared a gradient at Pt1 and Pt2 with measurement, so the known error doesn't cover it.", "The remaining notes are on the crystal's structure and ground state.", "We don't give the energy above the hull, which is in doubt."]}, "run_times": {"this_property": ["r²SCAN single point with electric field gradients (20 atoms, 175 k-points, spin-polarised): 5.0 min on 16 vCPUs (Intel Xeon).", "r²SCAN single point with electric field gradients on a coarser k-mesh as a check (20 atoms, 108 k-points, spin-polarised): 3.4 min on 16 vCPUs (Intel Xeon).", "r²SCAN single point (20 atoms, 108 k-points, spin-polarised): 32 min on 16 vCPUs (AMD EPYC).", "Together these used 11 vCPU-hours."]}}